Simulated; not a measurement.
{"series": "Core levels of the products of the adsorption of HCl on Ge(100)", "what_changes": "how the surface is ended", "about": "These values are gathered from the members' own records, and the series may have further members that aren't given here. A pair of members is compared in the methods that have both. The methods disagree on it if two put it in opposite orders, each by more than any stated margin, and it's otherwise too close to tell if one is within that margin. Signs are counted likewise. A percentage is null where the mean size is within the margin. Agreement between methods doesn't show that they're right.", "quantities": [{"quantity": "Cl 2p3/2 binding energy from the clean face's vacuum level, in eV", "methods_and_checks": ["Plane-wave PAW DFT in VASP 6.6.1, as the difference of total energies with and without a core hole, corrected on a surface for the hole's periodic images. Each functional takes the same structure, which r²SCAN+rVV10 in our DFT code relaxed, mostly from a learned potential's proposal. Each element's binding energies are tied to one measured line, so the functionals' agreement on their size shows little, and it's their changes between members that test them. The runs have a frozen core, and on our test molecules r²SCAN's 2p shifts of Al, Si, P and S were on average 6 to 7% larger than all-electron PySCF's, by up to 0.6 eV, and some metals' were off by as large a share or more. A small shift whose initial- and final-state parts nearly cancel can be off by a larger one. A member with unlike atoms of an element gives the sort that its note names. Unless the quantity names an element, that atom can be of another element from one member to the next, as the one that binds comes first. Outside metals each face has its own zero, its vacuum level, so a change of binding energy between faces includes that of their potentials, and spectra wouldn't show it as it stands. Members can differ in their site and coverage, and their own records have the known errors."], "members": [{"member": "bare Ge(100), with buckled dimers (p(2×2))", "note": "2p3/2 of Cl, bonded to Ge of the surface", "r²SCAN": 203.09, "HSE06": 203.04, "PBEsol": 203.08}, {"member": "Ge(100)-(2×1), with one OH and one H on each dimer, and every OH on the same side of the row", "note": "2p3/2 of Cl, bonded to Ge of the surface", "r²SCAN": 203.55, "HSE06": 203.56, "PBEsol": 203.52}], "agreement": {"margin": 0.1, "all methods": {"on_each_member's_sign": {"agree": 2, "disagree": 0}, "on_each_pair's_order": {"agree": 1, "disagree": 0}}, "HSE06 against r²SCAN": {"on_each_member's_sign": {"agree": 2, "disagree": 0}, "on_each_pair's_order": {"agree": 1, "disagree": 0}, "mean_difference": -0.02, "mean_absolute_difference_as_percent_of_the_mean_size": 0.0, "mean_absolute_difference_in_changes_between_members_as_percent_of_their_mean_size": 13.0}, "PBEsol against r²SCAN": {"on_each_member's_sign": {"agree": 2, "disagree": 0}, "on_each_pair's_order": {"agree": 1, "disagree": 0}, "mean_difference": -0.02, "mean_absolute_difference_as_percent_of_the_mean_size": 0.0, "mean_absolute_difference_in_changes_between_members_as_percent_of_their_mean_size": 4.3}}}, {"quantity": "shift from free HCl's Cl bonded to H, in eV", "methods_and_checks": ["Plane-wave PAW DFT in VASP 6.6.1, as the difference of total energies with and without a core hole, corrected on a surface for the hole's periodic images. Each functional takes the same structure, which r²SCAN+rVV10 in our DFT code relaxed, mostly from a learned potential's proposal. Each element's binding energies are tied to one measured line, so the functionals' agreement on their size shows little, and it's their changes between members that test them. The runs have a frozen core, and on our test molecules r²SCAN's 2p shifts of Al, Si, P and S were on average 6 to 7% larger than all-electron PySCF's, by up to 0.6 eV, and some metals' were off by as large a share or more. A small shift whose initial- and final-state parts nearly cancel can be off by a larger one. A member with unlike atoms of an element gives the sort that its note names. Unless the quantity names an element, that atom can be of another element from one member to the next, as the one that binds comes first. Outside metals each face has its own zero, its vacuum level, so a change of binding energy between faces includes that of their potentials, and spectra wouldn't show it as it stands. Members can differ in their site and coverage, and their own records have the known errors."], "members": [{"member": "bare Ge(100), with buckled dimers (p(2×2))", "note": "2p3/2 of Cl, bonded to Ge of the surface; counted from free HCl's Cl bonded to H", "r²SCAN": -4.3, "HSE06": -4.35, "PBEsol": -4.31}, {"member": "Ge(100)-(2×1), with one OH and one H on each dimer, and every OH on the same side of the row", "note": "2p3/2 of Cl, bonded to Ge of the surface; counted from free HCl's Cl bonded to H", "r²SCAN": -3.84, "HSE06": -3.83, "PBEsol": -3.87}], "agreement": {"margin": 0.1, "all methods": {"on_each_member's_sign": {"agree": 2, "disagree": 0}, "on_each_pair's_order": {"agree": 1, "disagree": 0}}, "HSE06 against r²SCAN": {"on_each_member's_sign": {"agree": 2, "disagree": 0}, "on_each_pair's_order": {"agree": 1, "disagree": 0}, "mean_difference": -0.02, "mean_absolute_difference_as_percent_of_the_mean_size": 0.7, "mean_absolute_difference_in_changes_between_members_as_percent_of_their_mean_size": 13.0}, "PBEsol against r²SCAN": {"on_each_member's_sign": {"agree": 2, "disagree": 0}, "on_each_pair's_order": {"agree": 1, "disagree": 0}, "mean_difference": -0.02, "mean_absolute_difference_as_percent_of_the_mean_size": 0.5, "mean_absolute_difference_in_changes_between_members_as_percent_of_their_mean_size": 4.3}}}, {"quantity": "shift from the substrate's own line, of a surface atom that the species has changed, in eV", "methods_and_checks": ["Plane-wave PAW DFT in VASP 6.6.1, as the difference of total energies with and without a core hole, corrected on a surface for the hole's periodic images. Each functional takes the same structure, which r²SCAN+rVV10 in our DFT code relaxed, mostly from a learned potential's proposal. Each element's binding energies are tied to one measured line, so the functionals' agreement on their size shows little, and it's their changes between members that test them. The runs have a frozen core, and on our test molecules r²SCAN's 2p shifts of Al, Si, P and S were on average 6 to 7% larger than all-electron PySCF's, by up to 0.6 eV, and some metals' were off by as large a share or more. A small shift whose initial- and final-state parts nearly cancel can be off by a larger one. A member with unlike atoms of an element gives the sort that its note names. Unless the quantity names an element, that atom can be of another element from one member to the next, as the one that binds comes first. Outside metals each face has its own zero, its vacuum level, so a change of binding energy between faces includes that of their potentials, and spectra wouldn't show it as it stands. Members can differ in their site and coverage, and their own records have the known errors."], "members": [{"member": "bare Ge(100), with buckled dimers (p(2×2))", "note": "3d5/2 of surface Ge bonded to 3 Ge, and to Cl of the species", "r²SCAN": 0.44, "HSE06": 0.46, "PBEsol": 0.39}, {"member": "Ge(100)-(2×1), with one OH and one H on each dimer, and every OH on the same side of the row", "note": "3d5/2 of surface Ge bonded to 3 Ge, and to Cl of the species", "r²SCAN": 0.66, "HSE06": 0.67, "PBEsol": 0.59}], "agreement": {"margin": 0.1, "all methods": {"on_each_member's_sign": {"agree": 2, "disagree": 0}, "on_each_pair's_order": {"agree": 1, "disagree": 0}}, "HSE06 against r²SCAN": {"on_each_member's_sign": {"agree": 2, "disagree": 0}, "on_each_pair's_order": {"agree": 1, "disagree": 0}, "mean_difference": 0.015, "mean_absolute_difference_as_percent_of_the_mean_size": 2.7, "mean_absolute_difference_in_changes_between_members_as_percent_of_their_mean_size": 4.5}, "PBEsol against r²SCAN": {"on_each_member's_sign": {"agree": 2, "disagree": 0}, "on_each_pair's_order": {"agree": 1, "disagree": 0}, "mean_difference": -0.06, "mean_absolute_difference_as_percent_of_the_mean_size": 10.9, "mean_absolute_difference_in_changes_between_members_as_percent_of_their_mean_size": 9.1}}}]}